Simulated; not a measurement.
{"formula": "CdSnAs2", "space_group": "I-42d", "property": "the elastic constants, and the bulk, shear and Young's moduli", "method": {"name": "small strains, starting from the crystal as relaxed in SCAN", "program": "VASP 6.6.1", "run_in": "SCAN", "as_run": ["VASP strained the relaxed crystal, in SCAN."], "in_general": "The cell is strained slightly along each independent direction, its atoms are relaxed, and the elastic constants are read from the stresses, in the ground state's own method and magnetic order. The moduli are Hill's means for a dense polycrystal at 0 K. They say how a perfect crystal gives at first, and nothing of when it yields or breaks. Our DFT code, VASP or ABINIT gives the forces and stresses, and our own scripts fit the constants to them. Outside our DFT code they also relax the atoms, and they correct VASP's stress for its cutoff."}, "notes": ["VASP strained the relaxed crystal, in SCAN."], "structure": {"cell": {"a": 6.127, "c": 12.026}, "sites": [["Cd", "4a", 0, 0, 0], ["Sn", "4b", 0, 0, 0.5], ["As", "8d", 0.2522, 0.25, 0.125]], "relaxed_in": "SCAN", "starting_structure": "a calculated one from the Materials Project"}, "values": {"bulk_modulus_in_GPa": 55, "shear_modulus_in_GPa": 25, "Young's_modulus_in_GPa": 66}, "notes_on_the_results": {"notes": ["Elastic constants in GPa (atoms relaxed under strains of about 1%, x along a and y in the plane of a and b): C₁₁ = 76.6, C₁₂ = 43.6, C₁₃ = 44.1, C₃₃ = 76.6, C₄₄ = 34.4, C₆₆ = 34.0.", "A polycrystal, by Hill's mean: bulk modulus 54.8 GPa, shear modulus 25.5 GPa, Young's modulus 66.1 GPa, Poisson's ratio 0.30."]}, "run_times": {"this_calculation": ["The learned potential PET-OMat, finite-difference Hessian to precondition DFT's relaxation, 4 runs (8 atoms): 12 to 13 s each on 4 vCPUs (AMD EPYC), summing to 50 s.", "VASP, SCAN relaxation in a fixed cell for the elastic constants, 4 runs (8 atoms, 11×11×11 k-mesh): from 21 min (3 steps) to 63 min (6 steps) on 32 vCPUs, summing to 2.8 h.", "Together these used 89 vCPU-hours."]}}